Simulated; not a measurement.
{"formula": "SrGa2I6", "space_group": "R3", "property": "Bader charges", "method": {"name": "r²SCAN+rVV10, with Bader's analysis of the density", "program": "our DFT code", "known_error": "In our tests on over 100 crystals, our DFT code's and VASP's mean charges of an element differed by 0.01 e in the median, and by about 0.3 e at most, in perchlorates, where our DFT code's match a calculation with all the electrons."}, "notes": ["A Bader charge is not an oxidation state: in a salt it's usually smaller, and in an alloy it also counts how the atoms share the space.", "Our own script averages the atoms' charges, and gives any maximum of the density on a bond between two like atoms of a non-metal or metalloid to those atoms.", "The values leave out spin–orbit coupling.", "The remaining notes are on the crystal's structure and ground state.", "The gap of a halide in r²SCAN+rVV10 is typically 25 to 35% too narrow, by our tests."], "structure": {"cell": {"a": 7.452, "c": 23.269}, "sites": [["Sr", "3a", 0, 0, 0], ["Ga", "3a", 0, 0, 0.2811], ["Ga", "3a", 0, 0, 0.384], ["I", "9b", 0.003, 0.3426, 0.091], ["I", "9b", 0.0051, 0.6652, 0.9077]], "relaxed_in": "r²SCAN+rVV10", "starting_structure": "a calculated one from the Open Quantum Materials Database"}, "values": {"mean_charges_e": {"Sr": 1.55, "Ga": 0.74, "I": -0.51}, "mean_basin_volumes_Å3": {"Sr": 21.1, "Ga": 17.6, "I": 52.1}}, "ground_state": {"method": "r²SCAN+rVV10", "program": "our DFT code", "energy_above_hull_meV_per_atom": 0, "magnetic_order": "none"}, "run_times": {"this_property": ["Our DFT code, r²SCAN+rVV10 single point with Bader charges (9 atoms, 100 k-points): 1.8 min on 4 vCPUs (Intel Xeon)."]}}